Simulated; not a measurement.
{"formula": "Mn3Ta2O8", "space_group": "I4_1/a", "property": "relaxed structure and ground state", "method": {"name": "PBEsol", "program": "dft", "in_general": "The crystal is relaxed with density functional theory in a plane-wave PAW code, using PBEsol, a GGA functional, with spin. DFT starts from a learned potential's guess (PET-MAD or PET-OMat) where that lies near the starting structure, and from the starting structure too where the guess goes far. A few collinear magnetic orders are tried wherever a moment survives, and the relaxation keeps the starting symmetry unless such an order lowers it. All this is at 0 K, for perfectly ordered crystals, without zero-point energy, spin–orbit coupling, a Hubbard U or long-range dispersion forces."}, "structure": {"origin_choice": 2, "cell": {"a": 11.164, "c": 9.743}, "sites": [["Mn", "4a", 0, 0.25, 0.125], ["Mn", "4b", 0, 0.25, 0.625], ["Mn", "16f", 0.1098, 0.0399, 0.4126], ["Ta", "16f", 0.073, 0.0532, 0.8688], ["O", "16f", 0.0377, 0.3959, 0.0235], ["O", "16f", 0.0486, 0.3754, 0.4727], ["O", "16f", 0.0718, 0.4503, 0.7554], ["O", "16f", 0.1705, 0.4599, 0.2534]], "relaxed_in": "PBEsol", "starting_structure": "a measured one from the Crystallography Open Database", "before_relaxation": {"space_group": "I4_1/a", "origin_choice": 2, "cell": {"a": 11.213, "c": 9.772}, "sites": [["Mn", "4a", 0, 0.25, 0.125], ["Mn", "4b", 0, 0.25, 0.625], ["Mn", "16f", 0.1206, 0.0479, 0.4031], ["Ta", "16f", 0.0776, 0.0562, 0.8703], ["O", "16f", 0.0371, 0.3971, 0.0187], ["O", "16f", 0.0491, 0.379, 0.4598], ["O", "16f", 0.0589, 0.4478, 0.7507], ["O", "16f", 0.1828, 0.4632, 0.2421]]}}, "values": {"volume_Å3_per_atom": 11.68, "density_g_per_cm3": 7.16, "formation_energy_eV_per_atom": -2.146, "band_gap_eV": 1.52, "least_direct_gap_eV": 1.52, "magnetic_order": "antiferromagnetic", "net_spin_moment_μB_per_formula_unit": 0.0, "largest_atomic_spin_moment_μB": 4.01}, "measured": ["Measured at 100 K: a = 11.213 Å and c = 9.772 Å (Rickert et al., Inorganic Chemistry, 2015; COD 4343261). The relaxed volume is 1.2% smaller. In the measured cell, the relaxed fractional coordinates put every atom within 0.19 Å of its measured place."], "notes_on_the_results": {"notes": ["Relaxed Mn₃Ta₂O₈: space group I4_1/a, 52 atoms in the primitive cell, 11.68 Å³ per atom, 7.16 g/cm³", "Neighbours: Mn1 has 4 O at 1.95 Å [MnO₄ tetrahedron, angles 105 to 119°]. Mn2 has 8 O (4 at 2.11 and 4 at 2.69 Å). Mn3 has 6 O (4 at 1.96 to 2.25 and 2 at 2.55 to 2.68 Å) [1 more O at 2.94 Å]. Ta has 6 O at 1.92 to 2.08 Å [TaO₆ octahedron, angles 75 to 106°]. O1 has 2 Mn at 1.95 and 2.68 Å and 2 Ta at 2.03 and 2.08 Å. O2 has 1 Ta at 1.97 Å and 3 Mn (1 at 2.09, 1 at 2.11 and 1 at 2.25 Å). O3 has 1 Ta at 1.96 Å and 3 Mn (1 at 1.96, 1 at 2.01 and 1 at 2.69 Å). O4 has 2 Ta at 1.92 and 1.99 Å (152° apart) and 1 Mn at 2.55 Å. The shortest Mn–Mn distance is 3.11 Å, Ta–Ta 3.26 Å and Mn–Ta 3.29 Å.", "Formation energy: −2.146 eV per atom, from α-Mn (space group I-43m, taken as ferrimagnetic, unlike the real metal), bcc Ta (space group Im-3m) and O₂ molecules.", "Magnetism: antiferromagnetic, with no net moment. Spins are opposed in all of the Mn3–Mn3 pairs at 3.11 Å and in all at 3.35 Å. The moments within atomic spheres, whose radii are about 0.4 of each atom's shortest bond and so grow with it, are Mn1 ±3.63, Mn2 ±4.01, Mn3 ±3.78, O1 ±0.05 μB.", "This is the lowest state found from 44 collinear starts. On the structure relaxed from parallel spins, rougher runs with fewer k-points give the states these energies in meV per Mn, by the share of pairs that are opposed: this order (all of Mn3–Mn3 at 3.22 Å, all at 3.33 Å, all of Mn2–Mn3 at 3.40 Å, none of Mn1–Mn3 at 3.85 Å and all of Mn1–Mn2 at 4.89 Å), −78; all of Mn3–Mn3 at 3.22 Å, all at 3.33 Å, all of Mn2–Mn3 at 3.40 Å, all of Mn1–Mn3 at 3.85 Å and none of Mn1–Mn2 at 4.89 Å, −76; none of Mn3–Mn3 at 3.22 Å, all at 3.33 Å, half of Mn2–Mn3 at 3.40 Å, half of Mn1–Mn3 at 3.85 Å and all of Mn1–Mn2 at 4.89 Å, −69; parallel, 0. With each relaxed and with the full k-points, this state lies 85 meV per Mn below parallel spins. The list leaves out further states, from −69 up.", "Band gap (PBEsol): 1.52 eV, direct, at Γ. The valence bands are as high at a point near k = (0.08, 0.42, 0), to within 0.01 eV. Here k is in the reciprocal axes of the conventional cell."]}, "run_times": {"this_calculation": ["The learned potential PET-OMat, first guess at the structure, which DFT may not use (52 atoms): 11 s on 4 vCPUs (Intel Xeon).", "PBEsol single point, 48 runs (spin-polarised): from 8 s to 90 s (both of those: 52 atoms, 3×3×3 k-mesh, light settings) on 16 vCPUs, summing to 22 min.", "PBEsol relaxation, 3 runs (52 atoms, spin-polarised): from 21 s (32 k-points, 2 steps) to 54 s (3×3×3 k-mesh, 7 steps) on 16 vCPUs, summing to 99 s.", "PBEsol single point with band energies, 2 runs (52 atoms, 4×4×4 k-mesh, spin-polarised): 67 s (bands at 17 k-points) and 3.4 min (bands at 27 k-points) on 16 vCPUs.", "Together these used 7.5 vCPU-hours."]}}